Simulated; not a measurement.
{"formula": "CrMn2Ru", "space_group": "Fm-3m", "property": "Bader charges", "method": {"name": "r²SCAN, with Bader's analysis of the density", "program": "our DFT code", "known_error": "In our tests on over 100 crystals, our DFT code's and VASP's mean charges of an element differed by 0.01 e in the median, and by about 0.3 e at most, in perchlorates, where our DFT code's match a calculation with all the electrons."}, "notes": ["A Bader charge is not an oxidation state: in a salt it's usually smaller, and in an alloy it also counts how the atoms share the space.", "Our own script averages the atoms' charges, and gives any maximum of the density on a bond between two like atoms of a non-metal or metalloid to those atoms.", "Electrons between the atoms, as in an electride, count as an atom's unless the density has a maximum there.", "The remaining notes are on the crystal's structure and ground state.", "r²SCAN can give a metal moments that are too large, or that the real one lacks, and can choose the wrong order.", "r²SCAN's large moments on Mn made several metals' volumes over 5% too large in our tests."], "structure": {"cell": {"a": 6.037}, "sites": [["Cr", "4a", 0, 0, 0], ["Mn", "8c", 0.25, 0.25, 0.25], ["Ru", "4b", 0.5, 0.5, 0.5]], "relaxed_in": "r²SCAN", "starting_structure": "a calculated one from the Alexandria database"}, "values": {"mean_charges_e": {"Cr": 0.4, "Mn": 0.37, "Ru": -1.13}, "mean_basin_volumes_Å3": {"Cr": 12.3, "Mn": 11.8, "Ru": 19.0}}, "ground_state": {"method": "r²SCAN", "program": "our DFT code", "energy_above_hull_meV_per_atom": 0, "magnetic_order": "ferrimagnetic"}, "run_times": {"this_property": ["Our DFT code, r²SCAN single point with Bader charges (4 atoms, 16×16×16 k-mesh, spin-polarised): 60 s on 4 vCPUs (Intel Xeon)."]}}